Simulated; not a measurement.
{"reaction": "WCl(OiPr)5 → W(OiPr)5 + Cl", "what": "Loss of Cl from chloropentaisopropoxotungsten as a radical, in the gas", "ligands": {"OiPr": "isopropoxo"}, "about": "Each species is calculated as one uncharged molecule in vacuum, in its lowest form found, whatever its form in a real solid, liquid or vapour. Molecules are chosen to fill series, and some have never been made.", "series": ["Loss of Cl from WClZ5 as a radical, in the gas", "Loss of Cl from WClₙ(OiPr)₆₋ₙ as a radical, in the gas"], "method": {"program": "The DFT code, in Gaussian basis sets, with all electrons and scalar relativity (X2C).", "structures": "Shapes, conformers and spins were searched with the learned potential OrbMol-v2. The lowest few of each spin were then relaxed in PBE0-D3(BJ), which also gave the harmonic vibrations. That used x2c-TZVPPall on C and H, and the energies' basis on other atoms.", "energies": "Single points on those structures, each with a search for lower electronic states, in x2c-TZVPPall (quadruple zeta from K on) with added diffuse functions, and with no counterpoise correction. Open shells are unrestricted, and so is a singlet where that lowers it. Each species has the spin that is lowest in ωB97M-V, which is the main method. ωB97M(2) is a double hybrid. Its second-order term can fail badly for a partly filled d shell, above all in the first row.", "thermal_terms": "An ideal gas at 1 bar, of rigid rotors with PBE0-D3(BJ)'s unscaled harmonic vibrations. The entropy of modes under about 100 cm⁻¹ is damped by Grimme's formula. Only one conformer counts, so entropies and free energies of floppy molecules are rough. All the methods share these terms, and the spin–orbit shift.", "charges_and_bond_orders": "Intrinsic charges and spin populations come from the DFT code's own form of intrinsic atomic orbitals, and bond orders are Wiberg–Mayer indices in similar orbitals.", "spin_orbit_coupling": "Its shift is that of self-consistent two-component PBE0, in a triple-zeta basis with spin–orbit core potentials on heavy atoms. A light degenerate radical has its first-order lowering instead, and a free F, Cl or Br atom has its hydride's shift plus that lowering (an atom's from the DFT code's built-in PBE atom)."}, "check_against_measurements": "On 30 measured transition metals' bond enthalpies (nearly all to F, Cl or methyl, and none of them to Zr or Hf), ωB97M-V is off by a mean of 18 kJ/mol (4.8%), and passes the marks that were set beforehand. Its changes between like molecules are 23% off, and 47 of the 49 clear ones have the right sign. The other methods' mean errors are PBE0-D3(BJ) 3.7%, r²SCAN-D4 6.2%, ωB97M(2) 5.3%, CCSD(T) 3.8% on 25. CCSD(T)'s leaves out 1 case with a free Cu atom or opposed spins, withheld by a rule made after this check showed that such values can be far off.", "check_of_the_search": "Of 139 random reactions that were searched again, with 2.5 times the effort and other random starts, 0 of 263 species and 2 of 32 saddles came out over 4 kJ/mol lower. The largest fall in a barrier was 41 kJ/mol (13%). The reaction enthalpies moved by a mean of 0.1 kJ/mol (0.04%). That leaves out 1 whose repeat hadn't ended.", "products_less_reactants": {"enthalpy_at_298_K_kJ_per_mol": {"ωB97M-V": 329.6, "PBE0-D3(BJ)": 346.4, "r²SCAN-D4": 372.4, "ωB97M(2)": 346.6}, "agreement": "The 4 values agree on its sign. They span 43 kJ/mol, or 13% of ωB97M-V's.", "its_parts_kJ_per_mol": {"ωB97M-V electronic energy": 340.4, "spin–orbit shift": -6.4, "PBE0-D3(BJ) zero-point energy": -7.3, "heating to 298 K": 2.9}, "PBE0-D3(BJ)_entropy_at_298_K_J_per_mol_K": 154, "ωB97M-V_Gibbs_energy_at_1_bar_kJ_per_mol": {"298 K": 284, "500 K": 253, "700 K": 222}, "D3(BJ)_dispersion's_part_of_PBE0's_value_kJ_per_mol": 16.8}, "the_broken_bond_in_PBE0-D3(BJ)": {"ligand": "Cl", "distances_Å": {"W–Cl": 2.466}, "bond_order": 0.57, "relaxed_force_constant_N_per_m": 104, "ligand's_intrinsic_charge_e": -0.53, "ligand's_Bader_charge_e": -0.65, "electronic_energy_to_part_the_unrelaxed_fragments_kJ_per_mol": 456, "their_relaxation_afterwards_kJ_per_mol": {"the rest": -99, "the ligand": 0}}, "repeat_with_ωB97M-V's_structures": {"reaction": {"enthalpy_at_298_K_kJ_per_mol": {"ωB97M-V": 332.9, "PBE0-D3(BJ)": 343.0, "r²SCAN-D4": 372.8, "ωB97M(2)": 349.8}, "change_from_the_first_kJ_per_mol": {"ωB97M-V electronic energy": 2.9, "zero-point energy": 0.3}}}, "ceilings_on_the_rate": {"method": "A rough ceiling, as no path was searched: the equilibrium constant, times the rate at which the two products would rejoin if every collision of hard spheres 5 Å across did so, and at most kT/h. A barrier to rejoining, a change of spin or the need to line up makes the real rate lower, perhaps by powers of ten. It's the forward rate alone, in the high-pressure limit, so a small molecule at a reactor's pressure can be far slower, and a surface far faster. The rates aren't checked against measurements, and an error of 10 kJ/mol changes one 8-fold at 300 °C. The methods share their entropies, whose error can be tenfold too, and isn't in the spread.", "200 °C": {"log10_of_the_rate_per_s": {"ωB97M-V": -18.5, "PBE0-D3(BJ)": -20.4, "r²SCAN-D4": -23.3, "ωB97M(2)": -20.4}, "spread_across_methods_in_powers_of_ten": 4.7, "in_ωB97M-V": {"set_by": "the products' parting", "ΔH_kJ_per_mol": 330, "log10_of_the_prefactor_of_exp(−ΔH/RT)_per_s": 17.9}}, "300 °C": {"log10_of_the_rate_per_s": {"ωB97M-V": -12.2, "PBE0-D3(BJ)": -13.7, "r²SCAN-D4": -16.1, "ωB97M(2)": -13.8}, "spread_across_methods_in_powers_of_ten": 3.9, "in_ωB97M-V": {"set_by": "the products' parting", "ΔH_kJ_per_mol": 330, "log10_of_the_prefactor_of_exp(−ΔH/RT)_per_s": 17.8}}, "400 °C": {"log10_of_the_rate_per_s": {"ωB97M-V": -7.8, "PBE0-D3(BJ)": -9.1, "r²SCAN-D4": -11.1, "ωB97M(2)": -9.1}, "spread_across_methods_in_powers_of_ten": 3.3, "in_ωB97M-V": {"set_by": "the products' parting", "ΔH_kJ_per_mol": 330, "log10_of_the_prefactor_of_exp(−ΔH/RT)_per_s": 17.8}}}, "species": [{"species": "WCl(OiPr)5", "name": "chloropentaisopropoxotungsten", "formula": "C15H35ClO5W", "spin": "singlet", "starts_relaxed": {"by the learned potential": 76, "by DFT, until clearly higher": 2}, "in_PBE0-D3(BJ)": {"bonds_to_the_centre": [{"ligand": "Cl", "count": 1, "distances_Å": {"W–Cl": 2.466}, "bond_order": 0.57, "relaxed_force_constant_N_per_m": 104, "ligand's_intrinsic_charge_e": -0.53}, {"ligand": "OiPr", "count": 2, "distances_Å": {"W–O": 1.885}, "bond_order": 0.9, "relaxed_force_constant_N_per_m": 322, "ligand's_intrinsic_charge_e": -0.3}, {"ligand": "OiPr", "count": 3, "distances_Å": {"W–O": 1.865}, "bond_order": 0.95, "relaxed_force_constant_N_per_m": 373, "ligand's_intrinsic_charge_e": -0.27}], "angles_degrees": {"Cl–W–O": [84, 85, 90, 173], "O–W–O": [85, 89, 91, 93, 94, 96, 97, 168, 172]}, "centre's_charge_e": {"intrinsic": 1.92, "Bader": 3.15}, "dipole_moment_D": 2.27, "highest_filled_level_eV": -7.39, "orbital_gap_eV": 5.6, "zero_point_energy_kJ_per_mol": 1297.3, "entropy_at_298_K_J_per_mol_K": 810, "strongest_harmonic_infrared_bands_[cm⁻¹,km/mol]": [[596, 271], [1018, 1117], [1147, 638], [1193, 303], [3133, 230]], "atoms_Å": "W 0.000 0.000 0.000; Cl -0.267 -1.609 1.849; C 1.920 -3.244 -1.880; C 0.710 -2.905 -1.034; C -0.565 -3.533 -1.562; O 0.555 -1.506 -0.988; H 2.817 -2.772 -1.478; H 2.078 -4.324 -1.900; H 1.777 -2.898 -2.906; H 0.869 -3.244 -0.003; H -0.463 -4.619 -1.603; H -1.403 -3.290 -0.910; H -0.782 -3.165 -2.567; C -3.683 -0.040 1.150; C -3.006 -0.941 0.140; C -3.871 -1.227 -1.070; O -1.810 -0.338 -0.298; H -3.930 0.922 0.697; H -4.604 -0.504 1.509; H -3.026 0.134 2.001; H -2.727 -1.880 0.633; H -4.146 -0.296 -1.569; H -3.341 -1.860 -1.783; H -4.786 -1.740 -0.767; C 1.450 1.833 -3.395; C 0.395 0.859 -2.922; C -0.934 1.025 -3.626; O 0.205 1.044 -1.527; H 2.379 1.690 -2.843; H 1.113 2.860 -3.247; H 1.651 1.684 -4.458; H 0.753 -0.171 -3.055; H -1.315 2.038 -3.483; H -0.819 0.845 -4.696; H -1.666 0.321 -3.230; C -0.818 1.773 3.480; C 0.087 2.069 2.304; C 0.188 3.547 1.988; O -0.405 1.404 1.157; H -0.420 2.237 4.384; H -0.888 0.697 3.641; H -1.819 2.170 3.299; H 1.089 1.668 2.497; H 0.599 4.085 2.844; H 0.837 3.711 1.128; H -0.799 3.955 1.762; C 3.999 -0.311 0.005; C 2.874 -0.632 0.968; C 3.255 -0.406 2.416; O 1.767 0.182 0.644; H 3.678 -0.471 -1.025; H 4.864 -0.947 0.204; H 4.303 0.732 0.115; H 2.571 -1.678 0.842; H 3.550 0.634 2.571; H 4.092 -1.048 2.695; H 2.409 -0.635 3.064"}}, {"species": "W(OiPr)5", "name": "pentaisopropoxotungsten", "formula": "C15H35O5W", "spin": "doublet", "⟨S²⟩_in_ωB97M-V": 0.753, "starts_relaxed": {"by the learned potential": 56, "by DFT, until clearly higher": 2}, "in_PBE0-D3(BJ)": {"bonds_to_the_centre": [{"ligand": "OiPr", "count": 1, "distances_Å": {"W–O": 1.851}, "bond_order": 0.97, "relaxed_force_constant_N_per_m": 418, "ligand's_intrinsic_charge_e": -0.3}, {"ligand": "OiPr", "count": 1, "distances_Å": {"W–O": 1.927}, "bond_order": 0.82, "relaxed_force_constant_N_per_m": 344, "ligand's_intrinsic_charge_e": -0.4}, {"ligand": "OiPr", "count": 2, "distances_Å": {"W–O": 1.884}, "bond_order": 0.92, "relaxed_force_constant_N_per_m": 381, "ligand's_intrinsic_charge_e": -0.34}, {"ligand": "OiPr", "count": 1, "distances_Å": {"W–O": 1.94}, "bond_order": 0.79, "relaxed_force_constant_N_per_m": 321, "ligand's_intrinsic_charge_e": -0.41}], "angles_degrees": {"O–W–O": [87, 88, 89, 94, 95, 119, 120, 121, 171]}, "centre's_charge_e": {"intrinsic": 1.81, "Bader": 2.79}, "centre's_intrinsic_spin_population": 0.88, "dipole_moment_D": 1.29, "highest_filled_level_eV": -4.53, "orbital_gap_eV": 3.35, "zero_point_energy_kJ_per_mol": 1290.0, "entropy_at_298_K_J_per_mol_K": 799, "strongest_harmonic_infrared_bands_[cm⁻¹,km/mol]": [[999, 706], [1012, 240], [1137, 306], [1149, 208], [3129, 331]], "atoms_Å": "W 0.000 0.000 0.000; C -1.363 2.863 -2.613; C -0.347 2.579 -1.532; C 1.005 3.196 -1.813; O -0.195 1.166 -1.424; H -1.524 3.938 -2.707; H -2.317 2.391 -2.377; H -1.014 2.478 -3.574; H -0.719 2.939 -0.566; H 1.406 2.822 -2.757; H 1.712 2.955 -1.017; H 0.921 4.282 -1.879; C 2.454 -0.997 -2.732; C 2.180 -1.610 -1.372; C 2.468 -3.097 -1.346; O 0.827 -1.402 -1.032; H 3.502 -1.125 -3.010; H 2.226 0.070 -2.725; H 1.832 -1.473 -3.493; H 2.808 -1.112 -0.621; H 1.840 -3.615 -2.074; H 3.514 -3.297 -1.586; H 2.257 -3.508 -0.357; C 1.408 -0.282 3.434; C 1.814 0.654 2.316; C 3.286 1.003 2.353; O 1.553 0.024 1.065; H 1.602 0.174 4.407; H 0.343 -0.511 3.368; H 1.970 -1.216 3.370; H 1.212 1.565 2.376; H 3.895 0.100 2.278; H 3.534 1.513 3.286; H 3.546 1.661 1.522; C -3.115 1.769 0.831; C -2.105 1.247 1.836; C -2.066 2.090 3.094; O -0.812 1.217 1.273; H -3.118 1.146 -0.065; H -2.877 2.796 0.544; H -4.122 1.758 1.255; H -2.384 0.218 2.095; H -1.785 3.118 2.853; H -3.041 2.105 3.585; H -1.333 1.692 3.798; C -2.372 -3.244 1.117; C -1.615 -2.544 0.009; C -2.368 -2.538 -1.303; O -1.394 -1.199 0.428; H -1.808 -3.208 2.050; H -2.546 -4.290 0.858; H -3.339 -2.763 1.280; H -0.644 -3.025 -0.140; H -3.324 -2.022 -1.190; H -2.564 -3.559 -1.638; H -1.781 -2.033 -2.072"}}, {"species": "Cl", "name": "chlorine atom", "formula": "Cl", "smiles": "[Cl]", "spin": "doublet", "⟨S²⟩_in_ωB97M-V": 0.752}], "run_times": ["search over shapes, conformers and spins, with the learned potential OrbMol-v2, 2 runs (56 to 57 atoms): 2,154 to 2,598 s each on 4 vCPUs (AMD EPYC, Intel Xeon).", "PBE0-D3(BJ) relaxations and vibrations, in the DFT code, 2 runs (56 to 57 atoms): 1,676 to 3,797 s each on 32 vCPUs (AMD EPYC).", "single points in four functionals, with PBE0's charges and bond orders, in the DFT code, 4 runs (56 to 57 atoms): 473 to 1,401 s each on 32 vCPUs (AMD EPYC, Intel Xeon).", "PBE0-D3(BJ) relaxations and vibrations, in the DFT code (1 atoms): 5 s on 4 vCPUs (Intel Xeon).", "single points in four functionals, with PBE0's charges and bond orders, in the DFT code (1 atoms): 7 s on 4 vCPUs (Intel Xeon).", "PBE0 single points without and with spin–orbit coupling, in the DFT code (57 atoms): 46 s on 32 vCPUs (AMD EPYC).", "PBE0 single points without and with spin–orbit coupling, in the DFT code (56 atoms): 617 s on 16 vCPUs (AMD EPYC).", "PBE0 single points without and with spin–orbit coupling, in the DFT code (2 atoms): 3 s on 4 vCPUs (AMD EPYC).", "PBE0-D3(BJ) single points of the two unrelaxed fragments, in the DFT code (56 atoms): 93 s on 16 vCPUs (AMD EPYC).", "ωB97M-V relaxation and vibrations, in the DFT code, 2 runs (56 to 57 atoms): 2,258 to 18,235 s each on 32 vCPUs (Intel Xeon)."]}